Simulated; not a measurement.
{"series": "Ions by the loss of H from GaH₃₋ₙIₙ, in the gas", "what_changes": "the number of H ligands that I replaces, n", "about": "These values are gathered from the members' own records, and the series may have further members that aren't given here. A pair of members is compared in the methods that have both. The methods disagree on it if two put it in opposite orders, each by more than any stated margin, and it's otherwise too close to tell if one is within that margin. Signs are counted likewise. A percentage is null where the mean size is within the margin. Agreement between methods doesn't show that they're right.", "quantities": [{"quantity": "the threshold at 0 K of dissociative attachment, with the electron on what is lost, in eV", "methods_and_checks": ["A threshold is the least energy that an electron has to bring for the parts at rest, with no barrier or resonance calculated, and a negative one means that the step gives out energy. Single points in PySCF, in a triple-zeta basis with diffuse functions (quadruple zeta for CCSD(T)), on ωB97X-D3(BJ) structures, with a shared spin–orbit shift and, unless the value is vertical, zero-point energy. A member may never have been made. Each ion has the lowest form that any start reached. Other isomers weren't searched for, and may lie lower. Thresholds of attachment aren't checked against measurements."], "members": [{"member": "e⁻ + GaH3 → GaH2 + H⁻", "ωB97M-V": 2.64, "PBE0-D3(BJ)": 2.69, "r²SCAN-D4": 2.63, "B2GP-PLYP-D3(BJ)": 2.85, "CCSD(T)": 2.72}, {"member": "e⁻ + GaH2I → GaHI + H⁻", "ωB97M-V": 2.48, "PBE0-D3(BJ)": 2.52, "r²SCAN-D4": 2.45, "B2GP-PLYP-D3(BJ)": 2.66, "CCSD(T)": 2.56}, {"member": "e⁻ + GaHI2 → GaI2 + H⁻", "ωB97M-V": 2.27, "PBE0-D3(BJ)": 2.31, "r²SCAN-D4": 2.25, "B2GP-PLYP-D3(BJ)": 2.43, "CCSD(T)": 2.36}], "agreement": {"margin": 0.05, "all methods": {"on_each_member's_sign": {"agree": 3, "disagree": 0}, "on_each_pair's_order": {"agree": 3, "disagree": 0}}, "PBE0-D3(BJ) against ωB97M-V": {"on_each_member's_sign": {"agree": 3, "disagree": 0}, "on_each_pair's_order": {"agree": 3, "disagree": 0}, "mean_difference": 0.0433, "mean_absolute_difference_as_percent_of_the_mean_size": 1.8, "mean_absolute_difference_in_changes_between_members_as_percent_of_their_mean_size": 2.7}, "r²SCAN-D4 against ωB97M-V": {"on_each_member's_sign": {"agree": 3, "disagree": 0}, "on_each_pair's_order": {"agree": 3, "disagree": 0}, "mean_difference": -0.02, "mean_absolute_difference_as_percent_of_the_mean_size": 0.8, "mean_absolute_difference_in_changes_between_members_as_percent_of_their_mean_size": 5.4}, "B2GP-PLYP-D3(BJ) against ωB97M-V": {"on_each_member's_sign": {"agree": 3, "disagree": 0}, "on_each_pair's_order": {"agree": 3, "disagree": 0}, "mean_difference": 0.183, "mean_absolute_difference_as_percent_of_the_mean_size": 7.4, "mean_absolute_difference_in_changes_between_members_as_percent_of_their_mean_size": 13.5}, "CCSD(T) against ωB97M-V": {"on_each_member's_sign": {"agree": 3, "disagree": 0}, "on_each_pair's_order": {"agree": 3, "disagree": 0}, "mean_difference": 0.0833, "mean_absolute_difference_as_percent_of_the_mean_size": 3.4, "mean_absolute_difference_in_changes_between_members_as_percent_of_their_mean_size": 2.7}}}, {"quantity": "the threshold at 0 K of dissociative ionisation, in eV", "methods_and_checks": ["A threshold is the least energy that an electron has to bring for the parts at rest, with no barrier or resonance calculated, and a negative one means that the step gives out energy. Single points in PySCF, in a triple-zeta basis with diffuse functions (quadruple zeta for CCSD(T)), on ωB97X-D3(BJ) structures, with a shared spin–orbit shift and, unless the value is vertical, zero-point energy. A member may never have been made. Each ion has the lowest form that any start reached. Other isomers weren't searched for, and may lie lower. The check that follows covers only the members that are marked as within it. On 16 measured thresholds of dissociative ionisation (of halomethanes, three hydrides and three carbonyls), ωB97M-V is off by a mean of 0.25 eV (2.1%), which passes the limit of 3% that was set beforehand, as do its trends."], "members": [{"member": "e⁻ + GaH3 → GaH2⁺ + H + 2 e⁻", "ωB97M-V": 10.36, "PBE0-D3(BJ)": 10.32, "r²SCAN-D4": 10.47, "B2GP-PLYP-D3(BJ)": 10.31, "CCSD(T)": 10.44}, {"member": "e⁻ + GaH2I → GaHI⁺ + H + 2 e⁻", "ωB97M-V": 10.42, "PBE0-D3(BJ)": 10.32, "r²SCAN-D4": 10.44, "B2GP-PLYP-D3(BJ)": 10.29, "CCSD(T)": 10.43}, {"member": "e⁻ + GaHI2 → GaI2⁺ + H + 2 e⁻", "ωB97M-V": 10.45, "PBE0-D3(BJ)": 10.33, "r²SCAN-D4": 10.43, "B2GP-PLYP-D3(BJ)": 10.26, "CCSD(T)": 10.42}], "agreement": {"margin": 0.05, "all methods": {"on_each_member's_sign": {"agree": 3, "disagree": 0}, "on_each_pair's_order": {"agree": 0, "disagree": 0, "too_close_to_tell": 3}}, "PBE0-D3(BJ) against ωB97M-V": {"on_each_member's_sign": {"agree": 3, "disagree": 0}, "on_each_pair's_order": {"agree": 0, "disagree": 0, "too_close_to_tell": 3}, "mean_difference": -0.0867, "mean_absolute_difference_as_percent_of_the_mean_size": 0.8, "mean_absolute_difference_in_changes_between_members_as_percent_of_their_mean_size": 88.9}, "r²SCAN-D4 against ωB97M-V": {"on_each_member's_sign": {"agree": 3, "disagree": 0}, "on_each_pair's_order": {"agree": 0, "disagree": 0, "too_close_to_tell": 3}, "mean_difference": 0.0367, "mean_absolute_difference_as_percent_of_the_mean_size": 0.5, "mean_absolute_difference_in_changes_between_members_as_percent_of_their_mean_size": 144.4}, "B2GP-PLYP-D3(BJ) against ωB97M-V": {"on_each_member's_sign": {"agree": 3, "disagree": 0}, "on_each_pair's_order": {"agree": 0, "disagree": 0, "too_close_to_tell": 3}, "mean_difference": -0.123, "mean_absolute_difference_as_percent_of_the_mean_size": 1.2, "mean_absolute_difference_in_changes_between_members_as_percent_of_their_mean_size": 155.6}, "CCSD(T) against ωB97M-V": {"on_each_member's_sign": {"agree": 3, "disagree": 0}, "on_each_pair's_order": {"agree": 0, "disagree": 0, "too_close_to_tell": 3}, "mean_difference": 0.02, "mean_absolute_difference_as_percent_of_the_mean_size": 0.4, "mean_absolute_difference_in_changes_between_members_as_percent_of_their_mean_size": 122.2}}}, {"quantity": "the threshold at 0 K of dissociative attachment, with the electron on what remains, in eV", "methods_and_checks": ["A threshold is the least energy that an electron has to bring for the parts at rest, with no barrier or resonance calculated, and a negative one means that the step gives out energy. Single points in PySCF, in a triple-zeta basis with diffuse functions (quadruple zeta for CCSD(T)), on ωB97X-D3(BJ) structures, with a shared spin–orbit shift and, unless the value is vertical, zero-point energy. A member may never have been made. Each ion has the lowest form that any start reached. Other isomers weren't searched for, and may lie lower. Thresholds of attachment aren't checked against measurements."], "members": [{"member": "e⁻ + GaH3 → GaH2⁻ + H", "ωB97M-V": 2.22, "PBE0-D3(BJ)": 2.16, "r²SCAN-D4": 2.21, "B2GP-PLYP-D3(BJ)": 2.28, "CCSD(T)": 2.25}, {"member": "e⁻ + GaH2I → GaHI⁻ + H", "ωB97M-V": 1.02, "PBE0-D3(BJ)": 1.0, "r²SCAN-D4": 1.07, "B2GP-PLYP-D3(BJ)": 1.07, "CCSD(T)": 1.06}, {"member": "e⁻ + GaHI2 → GaI2⁻ + H", "ωB97M-V": -0.18, "PBE0-D3(BJ)": -0.18, "r²SCAN-D4": -0.1, "B2GP-PLYP-D3(BJ)": -0.14, "CCSD(T)": -0.11}], "agreement": {"margin": 0.05, "all methods": {"on_each_member's_sign": {"agree": 3, "disagree": 0}, "on_each_pair's_order": {"agree": 3, "disagree": 0}}, "PBE0-D3(BJ) against ωB97M-V": {"on_each_member's_sign": {"agree": 3, "disagree": 0}, "on_each_pair's_order": {"agree": 3, "disagree": 0}, "mean_difference": -0.0267, "mean_absolute_difference_as_percent_of_the_mean_size": 2.3, "mean_absolute_difference_in_changes_between_members_as_percent_of_their_mean_size": 2.5}, "r²SCAN-D4 against ωB97M-V": {"on_each_member's_sign": {"agree": 3, "disagree": 0}, "on_each_pair's_order": {"agree": 3, "disagree": 0}, "mean_difference": 0.04, "mean_absolute_difference_as_percent_of_the_mean_size": 4.1, "mean_absolute_difference_in_changes_between_members_as_percent_of_their_mean_size": 3.8}, "B2GP-PLYP-D3(BJ) against ωB97M-V": {"on_each_member's_sign": {"agree": 3, "disagree": 0}, "on_each_pair's_order": {"agree": 3, "disagree": 0}, "mean_difference": 0.05, "mean_absolute_difference_as_percent_of_the_mean_size": 4.4, "mean_absolute_difference_in_changes_between_members_as_percent_of_their_mean_size": 0.8}, "CCSD(T) against ωB97M-V": {"on_each_member's_sign": {"agree": 3, "disagree": 0}, "on_each_pair's_order": {"agree": 3, "disagree": 0}, "mean_difference": 0.0467, "mean_absolute_difference_as_percent_of_the_mean_size": 4.1, "mean_absolute_difference_in_changes_between_members_as_percent_of_their_mean_size": 1.7}}}]}